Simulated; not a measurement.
{"property": "capture of carriers at a defect's level", "host": "wurtzite AlN", "formula": "AlN", "space_group": "P6_3mc", "defect": "C on a site of N", "symbol": "C_N", "level": "(+3/+2)", "series": ["Capture at the levels of C_N in wurtzite AlN", "Capture at the (+3/+2) level of C_N in wurtzite AlN, alone and with a neighbouring defect", "Capture at the (+3/+2) level of defects on a site of N in wurtzite AlN", "Capture at the (+3/+2) level of C on an anion's site, in several hosts"], "method": "Every value is calculated by DFT, and not measured, in our plane-wave PAW DFT code. Each is under its method's name: the screened hybrid HSE06; DD-r²SCAN, which is r²SCAN with a share of 1/ε∞ = 0.236 of unscreened exact exchange; the middle-range hybrid HISS; or plain r²SCAN, whose gap is too narrow. The cell has 160 sites, on r²SCAN's lattice, with one mean-value k-point and smooth cutoffs centred on 480 eV (HSE06 and HISS) and 510 eV (DD-r²SCAN and r²SCAN). Each charge's start came from a search of many sites, shapes and spins in r²SCAN and HSE06, on an earlier build. HSE06 relaxed those starts. To find two states that a downhill path joins, one charge's structure is then given the other charge and relaxed. Each method relaxed both states at those spins, and followed each along the line through the minima, with closed shells kept unpolarised. Lower electronic states were searched for at both minima's structures, and not at the other points. The points take a looser SCF tolerance than the default, which moved a test's energy by under 0.2 meV. Where the carrier leaves its orbital on the defect, the difference of the two curves is extended as a straight line. Levels have Kumagai and Oba's correction (Phys. Rev. B 89, 195205), and count from that method's own band edges. The ions beyond the cell are added, as a second vibration that a point charge displaces, to the relaxation energies, Huang–Rhys factors, light, barriers and cross-sections. Cross-sections follow Alkauskas, Yan and Van de Walle (Phys. Rev. B 90, 075202), on each method's anharmonic curves. All take HSE06's electron–phonon coupling with the bands within 26 meV of the edge, uncorrected for the cell's charge, and a point charge's Sommerfeld factor at HSE06's harmonic mean mass. That analysis is by our own code. There is no spin–orbit coupling, dispersion term, vibrational entropy or narrowing of the gap by vibrations.", "lab_check": {"result": "This kind missed most of the marks that were set before it was compared with measurements. Only its levels passed. The figures are HSE06's, mostly for Si, Ge and GaN, and no gate oxide or silicon nitride was checked.", "levels": "Passed in HSE06 and DD-r²SCAN, and missed in the other two. 55 of 57 were found, and missed by 0.13 eV on average (10% of the gap), and by up to 0.67. DD-r²SCAN's missed by 0.13, HISS's by 0.18 and r²SCAN's by 0.28. Differences within a host missed by 0.14 eV, which is 90% of their mean size, though those over 0.2 eV had the right sign in 93% of pairs. The only three in oxides (Ga₂O₃ and ZnO) were all about 0.4 eV too shallow (34 to 71% of their depth). HSE06's gaps of GaN and AlN are 8% too narrow, and the other hybrids' 5 to 16% too wide. Oxides' gaps may be further off.", "relaxation_energies": "Missed. 20 were too large by 0.17 eV on average (53% of the measured mean), as an offset and not a factor, and the other hybrids' were larger still. In GaN about 0.07 eV of that comes from how the measured ones are defined. Changes within a host were good to 28%, and those over 0.1 eV had the right sign in 96% of pairs. Ten phonon energies were 37% too low, largely as they leave out the ions beyond the cell.", "light": "Missed. All 16 energies were too low, by 0.45 eV on average (17%; DD-r²SCAN's missed by 12% and HISS's by 11%) and by up to 1.3 in ZnO, though changes over 0.2 eV within a host all had the right sign. Ten widths in GaN were within 11% on average, but their order was unreliable.", "cross_sections": "Missed badly. 30 of 44 got a value. The 16 that release under three times their relaxation energy were off by a median factor of 10, and by up to 10⁵. The other 14 were off by a median factor of about 6,000, and by up to 10¹⁰ or more, nearly all too low, as were all 7 at attractive centres.", "barriers": "Missed. The cross-sections' own had a value for only 11, which missed by 0.02 eV on average, or as much as their size. Of the 16 classical barriers on the curves, 8 were under 0.1 eV, and the rest were 0.12 to 2.3 eV. So a high barrier or a small cross-section here doesn't show that the real capture is slow."}, "known_error": "A random sample, of 69 levels of 25 defects, was repeated in HSE06 in a cell about twice as large, at one k-point. In gaps over 2 eV the levels moved by 0.3% of the gap on average, the relaxation energies by 1.5% of their mean and the barriers by 5% of theirs. In narrower gaps those were 1.3%, 7% and 27%, the last mostly in a few cases. Cross-sections typically moved under twofold, but at worst by over 10⁵ (in Ge). By the later, fuller set of those repeats, about one in nine distances between the minima, and one in seven Huang–Rhys factors, moved by 10% or more. Searching 26 crossings in all coordinates changed their barriers by about 20% of their mean, and lowered 5 by over 0.1 eV. In a small cell, VASP's HSE06 repeated 172 sums of the two relaxation energies to 0.3% of their mean in the wider gaps, and to 0.5% in the narrower. In one more it ended in another electronic state, and was 55% higher. A barrier that rests on an extended curve is rough. Searching 61 defects again, with three times the random moves, found a lower state at 7 of their 183 stable charges (4%).", "definitions": "Q is the mass-weighted distance along the straight line from the higher charge's minimum (x = 0) to the lower's (x = 1). A charge's relaxation energy is its energy at the other's structure above its own minimum. Its phonon energy is from the cell's curvature along Q about that minimum, and its Huang–Rhys factor counts the phonons in its relaxation. A barrier on the curves is the least classical energy at which the two states meet, with the carrier at its band's edge. Tunnelling or a crossing off the line can make a real activation energy far lower, and a repulsive centre's field adds to it. Marcus's is (released − λ)²/4λ, for the mean relaxation energy λ, where the two are within twofold. A capture is inverted if it releases more than the final charge's relaxation energy. Light's energies are vertical ones, between the level and that band's edge. They're given where they lie in the gap and both charges keep the carrier on the defect, and don't show that it glows. A width is at half height, for a Gaussian. It takes one vibration along the line for all those in the cell, and so is narrower than they would give wherever soft and stiff ones both take part. A cross-section is for direct capture by many phonons alone, into one final structure, and is the coefficient over √(3kT/m), with the density-of-states mass. It leaves out capture through excited or hydrogen-like states, other vibrations, Auger capture and light, so a real one can be far larger. The carrier is taken to be in its band, though many oxides trap holes by themselves. A host's atom between the sites, with an empty site beside it, has sometimes just swung aside by about 1 Å, with its bonds whole. A small v is a vacancy.", "notes_with_values_in_HSE06_unless_they_name_another_method": ["Some of these results are doubtful; see the notes after them."], "band_gap_eV": {"HSE06": 5.59, "DD-r²SCAN": 6.65, "HISS": 6.62, "r²SCAN": 4.91}, "distance_between_the_minima_u½Å": {"HSE06": 2.28, "DD-r²SCAN": 2.36, "HISS": 2.47, "r²SCAN": 2.12}, "longest_move_of_an_atom_Å": {"HSE06": 0.33, "DD-r²SCAN": 0.36, "HISS": 0.36, "r²SCAN": 0.33}, "part_of_each_relaxation_energy_from_ions_beyond_the_cell_eV": 0.2, "states": [{"charge": 3, "net_spin_μB": 0, "structure_in_HSE06": "One C lies 0.95 Å from a 4-fold site of N, with 1 N at 1.38 Å and 2 Al at 1.96 to 2.00 Å. Of the host's other atoms, these have drawn together: Al–N from 3.08 to 2.26 Å. Of the host's other atoms, these have drawn apart: Al–N from 1.90 to 3.25 Å.", "relaxation_energy_eV": {"HSE06": 1.27, "DD-r²SCAN": 1.4, "HISS": 1.52, "r²SCAN": 1.0}, "phonon_energy_meV": {"HSE06": 45, "DD-r²SCAN": 47, "HISS": 46, "r²SCAN": 47}, "Huang_Rhys_factor": {"HSE06": 25.0, "DD-r²SCAN": 27.0, "HISS": 31.0, "r²SCAN": 19.0}}, {"charge": 2, "net_spin_μB": 1, "structure_in_HSE06": "One C lies 0.61 Å from a 4-fold site of N, with 1 N at 1.59 Å and 4 Al at 1.94 to 2.30 Å. Of the host's other atoms, these have drawn together: Al–N from 3.08 to 2.26 Å. Of the host's other atoms, these have drawn apart: Al–N from 1.90 to 3.41 Å.", "relaxation_energy_eV": {"HSE06": 1.42, "DD-r²SCAN": 1.51, "HISS": 1.55, "r²SCAN": 1.33}, "phonon_energy_meV": {"HSE06": 47, "DD-r²SCAN": 47, "HISS": 46, "r²SCAN": 47}, "Huang_Rhys_factor": {"HSE06": 28.0, "DD-r²SCAN": 30.0, "HISS": 31.0, "r²SCAN": 26.0}}], "electron_capture": {"reaction": "C_N(+3) + e⁻ → C_N(+2)", "centre": "attractive", "energy_released_eV": {"HSE06": 5.12, "DD-r²SCAN": 5.8, "HISS": 5.7, "r²SCAN": 5.11}, "barrier_rests_on_an_extended_curve_in": "HSE06 and r²SCAN", "barrier_on_the_curves_eV": {"HSE06": "over 2.5", "DD-r²SCAN": "over 2.5", "HISS": "over 2.5", "r²SCAN": "over 2.5"}, "Marcus's_barrier_eV": {"HSE06": "over 2.5", "DD-r²SCAN": "over 2.5", "HISS": "over 2.5", "r²SCAN": "over 2.5"}, "emitted_light_eV": {"HSE06": 3.71, "DD-r²SCAN": 4.29, "HISS": 4.14, "r²SCAN": 3.78}, "its_width_at_0_K_eV": {"HSE06": 0.63, "DD-r²SCAN": 0.65, "HISS": 0.65, "r²SCAN": 0.64}, "doubts_on_the_cross_section": "In HSE06 the capture releases over three times its relaxation energy, where one vibration gives far too little, and other routes usually take over. The coupling along the line is very weak, as it is where symmetry forbids it, so other vibrations, or a band just past the edge, may carry the capture. An attractive centre often captures much faster through its hydrogen-like states.", "direct_multiphonon_cross_section_at_300_K_cm²": {"HSE06": "under 1e-24", "DD-r²SCAN": "under 1e-24", "HISS": "under 1e-24", "r²SCAN": "under 1e-24"}, "in_HSE06": {"coupling_eV_per_u½Å": 0.0025, "coupling_taken_at": "C_N(+2)", "Sommerfeld_factor_at_300_K": 33.0}}, "hole_capture": {"reaction": "C_N(+2) + h⁺ → C_N(+3)", "centre": "repulsive", "energy_released_eV": {"HSE06": 0.47, "DD-r²SCAN": 0.85, "HISS": 0.92, "r²SCAN": -0.2}, "barrier_on_the_curves_eV": {"DD-r²SCAN": 0.07, "HISS": 0.07}, "Marcus's_barrier_eV": {"HSE06": 0.14, "DD-r²SCAN": 0.06, "HISS": 0.06, "r²SCAN": 0.4}, "absorbed_light_that_frees_the_carrier_eV": {"HSE06": 1.89, "DD-r²SCAN": 2.36, "HISS": 2.48, "r²SCAN": 1.13}, "doubts_on_the_cross_section": "A point charge overstates the repulsion of so heavy or weakly screened a carrier.", "direct_multiphonon_cross_section_at_300_K_cm²": {"HSE06": "under 1e-24", "DD-r²SCAN": 6.8e-24, "HISS": 6.3e-24, "r²SCAN": "under 1e-24"}, "in_HSE06": {"coupling_eV_per_u½Å": 0.0011, "coupling_taken_at": "C_N(+3)", "Sommerfeld_factor_at_300_K": 4.3e-06}}, "agreement_between_methods": {"the_level_lies": {"in the gap's lower half": "HSE06, DD-r²SCAN and HISS", "outside the gap": "r²SCAN"}, "the_lower_barrier_on_the_curves_is": {"the hole's": "HSE06, DD-r²SCAN, HISS and r²SCAN"}, "the_electron's_capture_is": {"inverted": "HSE06, DD-r²SCAN, HISS and r²SCAN"}, "the_hole's_capture_is": {"not inverted": "HSE06, DD-r²SCAN, HISS and r²SCAN"}, "range_of_λ_among_the_hybrids_as_percent_of_its_mean": 14}, "atoms_in_HSE06": {"orbital_that_takes_the_carrier": "By Löwdin's projections at x = 0.5 and one k-point, which can make like atoms differ, it has 53% on C1 (mostly p) and 13% on N1 (mostly p), and 2% on the half of the atoms that is furthest from the defect.", "bonds_and_near_distances_that_change_most_Å_from_+3_to_+2": ["Al4–C1 2.750 → 2.304", "Al3–C1 2.721 → 2.296", "N1–C1 1.384 → 1.588", "Al5–N1 2.067 → 2.004", "Al6–N1 2.066 → 2.005", "Al4–N4 1.839 → 1.885"], "columns": "atom | place at x = 0, in Å from the defect's middle | move to x = 1, in Å | moments at x = 0 and 1, in μB | Bader charges likewise", "nearest_atoms": ["C1 | 0.00 0.00 0.00 | -0.01 0.24 0.23 | 0.00 0.49 | -0.73 -1.50", "N1 | -0.01 -0.77 -1.15 | 0.00 0.03 0.14 | 0.00 0.10 | -1.85 -1.85", "Al1 | -0.01 -1.41 1.36 | 0.00 0.06 -0.01 | 0.00 0.03 | 2.46 2.47", "Al2 | -0.01 0.96 -1.75 | 0.00 0.00 0.12 | 0.00 0.03 | 2.47 2.47", "Al3 | 1.72 1.69 1.27 | -0.12 -0.12 -0.08 | 0.00 0.06 | 2.43 2.45", "Al4 | -1.75 1.70 1.28 | 0.12 -0.12 -0.09 | 0.00 0.06 | 2.43 2.44", "Al5 | 1.62 -2.05 -1.12 | -0.04 0.08 0.03 | 0.00 0.02 | 2.48 2.48", "Al6 | -1.64 -2.05 -1.12 | 0.04 0.08 0.03 | 0.00 0.02 | 2.48 2.48", "N2 | 3.08 0.66 0.62 | 0.03 0.00 0.00 | 0.00 0.04 | -2.46 -2.46", "N3 | -3.09 0.66 0.62 | -0.03 -0.01 0.00 | 0.00 0.04 | -2.46 -2.46", "N4 | -1.54 1.57 3.10 | 0.01 -0.02 -0.03 | 0.00 0.01 | -2.47 -2.47"]}, "curves_in_HSE06": {"columns": "x | Q in u½Å | the cell's energy in eV above its own minimum, of C_N(+3) | of C_N(+2). Brackets mark a point that the curve leaves out, as one charge's electrons are changing their state there or before it, and a dash one that wasn't obtained.", "points": ["-1.27 | -2.89 | 2.629 | (6.372)", "-0.96 | -2.20 | 1.426 | 4.753", "-0.66 | -1.50 | 0.624 | 3.332", "-0.34 | -0.78 | 0.160 | 2.175", "0.00 | 0.00 | 0.000 | 1.215", "0.25 | 0.57 | 0.076 | 0.695", "0.50 | 1.14 | 0.291 | 0.317", "0.75 | 1.71 | 0.629 | 0.082", "1.00 | 2.28 | 1.070 | 0.000", "1.33 | 3.04 | 1.766 | 0.160", "1.63 | 3.73 | (2.449) | 0.627", "1.92 | 4.39 | (3.153) | 1.425", "2.21 | 5.05 | – | 2.543"]}, "host_crystal": {"primitive_cell_Å": ["3.1071 0.0000 0.0000", "-1.5536 2.6908 0.0000", "0.0000 0.0000 4.9789"], "supercell_matrix": [[-4, 0, 0], [1, -2, 2], [2, 5, 0]], "nearest_image_Å": 12.4, "means_over_directions_in_r²SCAN": {"optical_permittivity": 4.24, "static_permittivity": 8.23, "mean_longitudinal_optical_phonon_meV": 113}, "masses_of_one_band_and_valley_in_HSE06": {"electron": {"density_of_states": 0.3, "harmonic_mean": 0.3}, "hole": {"density_of_states": 1.6, "harmonic_mean": 0.64}}}, "notes_on_the_results": {"notes_with_values_in_HSE06_unless_they_name_another_method": ["C_N(+3) is never the lowest charge (a negative U), by at least 0.17 eV: +4 and +1 are equal at 0.27 eV from the valence band's edge.", "In r²SCAN the search's lowest C_N(+3) had a net spin of 2 μB, but that method's values here are at HSE06's spin.", "At its own structure C_N(+3) has a lower electronic state than the one whose values are given: by 0.02 eV in DD-r²SCAN (net spin 0 μB).", "At the other charge's structure C_N(+3) has a lower electronic state than the one whose values are given: by 0.11 eV in DD-r²SCAN (net spin 0 μB) and 0.07 eV in HISS (net spin 0 μB).", "C_N(+2) is never the lowest charge (a negative U), by at least 0.37 eV: +4 and +1 are equal at 0.27 eV from the valence band's edge.", "In the search for starts C_N(+2) had another spin within 0.1 eV, so its spin is undecided.", "In r²SCAN the search's lowest C_N(+2) had a net spin of 3 μB, but that method's values here are at HSE06's spin.", "In r²SCAN the level lies outside the gap, so one of the two charges would give up its carrier to a band."]}, "run_times": ["HSE06 relaxation and search for lower electronic states in our DFT code, 3 runs (160 atoms): 21 to 24 s each on one H200.", "HSE06 in our DFT code: both charges' relaxations, the points of both curves, and the searches for lower electronic states (160 atoms): 127 s on one H200.", "HSE06 relaxation of the perfect supercell, and band edges in the primitive cell, in our DFT code (160 atoms): 16 s on one H200.", "HSE06 electron–phonon couplings with the band edges in our DFT code (160 atoms): 69 s on one H200.", "DD-r²SCAN in our DFT code: both charges' relaxations, the points of both curves, and the searches for lower electronic states (160 atoms): 351 s on one H200.", "DD-r²SCAN relaxation of the perfect supercell, and band edges in the primitive cell, in our DFT code (160 atoms): 17 s on one H200.", "HISS in our DFT code: both charges' relaxations, the points of both curves, and the searches for lower electronic states (160 atoms): 245 s on one H200.", "HISS relaxation of the perfect supercell, and band edges in the primitive cell, in our DFT code (160 atoms): 34 s on one H200.", "r²SCAN in our DFT code: both charges' relaxations, the points of both curves, and the searches for lower electronic states (160 atoms): 353 s on 32 vCPUs (AMD EPYC).", "r²SCAN relaxation of the perfect supercell, and band edges in the primitive cell, in our DFT code (160 atoms): 12 s on one H200."]}